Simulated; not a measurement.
{"formula": "NaYSe2", "space_group": "R-3m", "property": "orbital make-up of the electronic states", "method": {"name": "r²SCAN+rVV10, with Löwdin's projections of the states", "program": "our DFT code", "known_error": "In our tests on 61 crystals, our DFT code and VASP agreed within 0.05 eV on a centre and 1 point on a share nine times in ten, but another choice of orbitals often changes a share by 10 to 60% of itself, and typically moves a centre by 0.1 eV, or by 0.3 for an early metal's d and 0.7 for a metal's p."}, "notes": ["Our DFT code projects the states on free atoms' orbitals, made orthogonal by Löwdin's method, and our own script averages over energy, so counts and shares are approximate.", "A shell's centre is the mean energy of the middle 80% of its filled states, over all its element's atoms, and its marks are the means around their 10% and 90% points. Its count includes its share of the bonds, so a formally empty shell has one too.", "Energies are from the valence-band top, and states are counted down to −17 eV. A shell may have gaps between its marks, so its centre is a mean and needn't be a level. Weight in a distant band can pull a mark far out, and the centre too.", "The shares of the highest filled and the lowest empty state are means over any states that are degenerate with them. Those within 0.3 eV can differ, since a flatter band nearby can outweigh that state.", "The rest of the states lies in shells that aren't named, such as most elements' outer s, or in no orbital, as between the atoms. Most metals' empty p shells aren't projected on, so their neighbours' counts and shares take in part of that weight.", "The d shell of Y is wide enough to take in part of the neighbours' states, so its weight in the filled states can be too high.", "These states are calculated without spin–orbit coupling, which would split Se 4p.", "The remaining notes are on the crystal's structure and ground state.", "The gap in r²SCAN+rVV10 is typically 20 to 30% too narrow, by our tests."], "structure": {"cell": {"a": 4.114, "c": 20.597}, "sites": [["Na", "3a", 0, 0, 0], ["Y", "3b", 0, 0, 0.5], ["Se", "6c", 0, 0, 0.2444]], "relaxed_in": "r²SCAN+rVV10", "starting_structure": "a calculated one from the Materials Project"}, "values": {"filled_shells": {"Y 4d": {"electrons_per_atom": 1.8, "centre_eV": null, "lower_mark_eV": null, "upper_mark_eV": -1.2}, "Se 4p": {"electrons_per_atom": 4.9, "centre_eV": -1.66, "lower_mark_eV": -2.9, "upper_mark_eV": -0.6}}, "shares_within_0.3_eV_of_the_valence_band_top_percent": {"Se 4p": 96, "Y 4d": 2, "the rest": 2}, "shares_within_0.3_eV_of_the_conduction_band_bottom_percent": {"Y 4d": 81, "Se 4p": 9, "the rest": 10}, "shares_of_the_highest_filled_state_percent": {"Se 4p": 99, "the rest": 1}, "shares_of_the_lowest_empty_state_percent": {"Y 4d": 83, "Se 4p": 7, "the rest": 10}}, "ground_state": {"method": "r²SCAN+rVV10", "program": "our DFT code", "energy_above_hull_meV_per_atom": 0, "magnetic_order": "none"}, "notes_on_the_results": {"notes": ["Part of Y 4d lies far down, among the s bands, which pull its lower mark down to −10.5 eV, and can pull its centre too, which comes out at −2.71 eV, so neither is given as a value."]}, "run_times": {"this_property": ["Our DFT code, r²SCAN+rVV10 single point with density of states (4 atoms, 7×7×7 k-mesh, 16×16×16 k-mesh for the density of states): 8 s on 16 vCPUs (AMD EPYC)."]}}